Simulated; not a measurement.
{"formula": "La2AuScTe5", "space_group": "Cmc2_1", "property": "refractive index and optical absorption", "method": {"name": "r²SCAN+rVV10 by independent particles, moved to HSE06's gap, without excitons, local fields, phonons or spin–orbit coupling", "program": "dft"}, "notes": ["The remaining notes are on the crystal's structure and ground state.", "The ground state's band edges weren't searched for again with spin–orbit coupling, so its gap with that may be too wide. The ground state's two gaps alone don't show whether spin–orbit coupling has inverted the bands.", "Without spin–orbit coupling, a narrow gap in r²SCAN+rVV10 of a compound of Sb, Te, Hg or Tl can be too wide as well as too narrow."], "caution": "Some of these results are doubtful; see the notes after them.", "values": {"refractive_index_at_589_nm": null, "onset_of_direct_absorption_at_1_per_μm_eV": null}, "structure": {"cell": {"a": 4.347, "b": 18.966, "c": 12.997}, "sites": [["La", "4a", 0, 0.115, 0], ["La", "4a", 0, 0.1242, 0.3813], ["Au", "4a", 0, 0.4252, 0.2371], ["Sc", "4a", 0, 0.1871, 0.6803], ["Te", "4a", 0, 0.042, 0.6249], ["Te", "4a", 0, 0.2898, 0.0283], ["Te", "4a", 0, 0.3007, 0.343], ["Te", "4a", 0, 0.3484, 0.6885], ["Te", "4a", 0, 0.499, 0.9164]], "relaxed_in": "r²SCAN+rVV10", "starting_structure": "a calculated one from the Alexandria database"}, "ground_state": {"method": "r²SCAN+rVV10", "program": "dft", "energy_above_hull_meV_per_atom": 37, "magnetic_order": "none"}, "notes_on_the_results": {"notes": ["The unshifted direct gap is under 0.15 eV. The dipoles grow as one over that gap, and a shift doesn't shrink them, so the absorption near the edge can be far too high. So none of the figures in these notes is given as a value.", "Optical spectrum by independent particles, in the DFT code with r²SCAN+rVV10, without excitons, local fields, phonons or spin–orbit coupling. Every transition is moved up by 0.30 eV, which makes the least direct gap 0.45 eV, as in HSE06. That is also its band gap.", "The transition across r²SCAN+rVV10's least direct gap, at Γ, is forbidden or nearly so: its Kane energy 2|p|²/m is under 0.01 eV. The first one at that point whose mean Kane energy is 1 eV or more lies 1.92 eV higher.", "Averaged over polarisations, absorption reaches 1 per μm (10⁴ cm⁻¹) at 0.89 eV, which is 0.44 eV above the band gap of 0.45 eV, and 10 per μm at 1.43 eV. At 589 nm (2.10 eV) it is 19 per μm. Direct absorption that is under 1 per μm, but can still matter in a thick piece, begins at the least direct gap of 0.45 eV.", "Some polarisation reaches 1 per μm at 0.82 eV, and at 1.09 eV all of them do, a spread of 0.27 eV. By axis, it is first reached at 0.82 eV along a, 1.09 eV along b and 0.99 eV along c.", "Up to 7 eV, the mean ε₂, smoothed by 0.1 eV, has peaks of 6.4 at 1.5 eV, 13 at 2.5 eV and 13 at 3.7 eV.", "With the ions held, the mean permittivity is 13.26 in the static limit, for a long-wave index of 3.64 and a birefringence of 0.164. At 589 nm the mean refractive index is 4.14 (4.04 along a, 4.23 along b and 4.14 along c), with a birefringence of 0.183. That photon's energy lies above the direct gap, so the index there is the real part of a complex one, and can change fast with the wavelength. The mean index doesn't rise from 656 nm to 486, where it is 4.02 and 3.71, so it has no Abbe number.", "Sunlight (AM1.5G) offers 66.8 mA/cm² above the band gap of 0.45 eV, of which a film 500 nm thick on a mirror, with no reflection at its front, absorbs 54.3. With only the radiative loss of a perfect absorber with that gap, the film's efficiency would be 9.6%.", "The shift exceeds the gap that it corrects, so the strength of the absorption near the edge is uncertain. If p, d or f levels of Au and Te form a band edge, spin–orbit coupling mixes them, which can brighten a weak or forbidden transition, though not one that parity forbids, and can shrink the spread between polarisations. r²SCAN+rVV10 misplaces the f levels of La, so the transitions from or to them are unreliable."], "on_the_method": {"known_error": "Our tests don't cover a spectrum that fails its checks."}}, "run_times": {"this_property": ["HSE06 single point (18 atoms, 48 k-points): 49 s on 32 vCPUs (AMD EPYC).", "HSE06 single point with band energies (18 atoms, 48 k-points, bands at 4 k-points): 86 s on 32 vCPUs (AMD EPYC).", "r²SCAN+rVV10 single point with independent-particle optics (18 atoms, 81 k-points, 284 bands, k·p interpolation between the k-points): 2.4 min on 16 vCPUs (Intel Xeon).", "r²SCAN+rVV10 single point with independent-particle optics (18 atoms, 81 k-points, 1 k-point for the optics, 82 empty bands): 52 s on 16 vCPUs (AMD EPYC).", "Together these used 2.1 vCPU-hours."]}}